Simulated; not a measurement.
{"formula": "MgZnSe2", "space_group": "I-42d", "property": "vacancy", "of": {"defect": "Se vacancy", "charge": 0}, "method": {"name": "r²SCAN+rVV10 supercell, relaxed in a fixed cell", "program": "dft", "known_error": "In 25 pure metals the vacancy's energy was 0.3 eV from the measured one on average and up to 1.1 eV off, and five vacancies other than O's in compounds with a gap were 0.2 to 1.1 eV too low; no alloy or metallic compound was checked, and of magnetic compounds only two oxides, whose O vacancies were 0.3 and 0.9 eV too high."}, "notes": ["It is in a supercell of 64 atoms that repeats every 11.6 Å.", "In the compound the chemical potential of Se is at most its element's, and wherever it is lower, the vacancy costs less by as much.", "Only the neutral defect was calculated, though in a crystal with a gap a charged one may cost less.", "The remaining notes are on the crystal's structure and ground state.", "The gap in r²SCAN+rVV10 is typically 20 to 30% too narrow, by our tests."], "values": {"formation_energy_with_its_atom_put_in_its_element_eV": 4.16, "the_same_with_no_atom_moved_eV": 4.73, "element_as": "trigonal Se (space group P3_121)", "change_of_net_moment_muB": 0.0}, "structure": {"cell": {"a": 5.8, "c": 11.514}, "sites": [["Mg", "4a", 0, 0, 0], ["Zn", "4b", 0, 0, 0.5], ["Se", "8d", 0.2657, 0.25, 0.125]], "relaxed_in": "r²SCAN+rVV10", "starting_structure": "a calculated one from the Alexandria database"}, "ground_state": {"method": "r²SCAN+rVV10", "program": "dft", "energy_above_hull_meV_per_atom": 25, "magnetic_order": "none"}, "notes_on_the_results": {"notes": ["Relaxing moves the nearest atoms: 2 Zn by 0.60 Å inwards; 2 Mg by 0.14 Å inwards. The distances that shorten by 0.4 Å or more, to under 3.6 Å, are 1 Zn–Zn from 4.09 to 2.93 Å and 4 Mg–Zn from 4.09 to 3.53 Å.", "The crystal's gap in r²SCAN+rVV10 is 2.58 eV, and the vacancy leaves no level deep in it, and no free electrons or holes. Its filled levels lie in the valence band or near it, so any electrons that it frees lie that low, which doesn't rule out a deep donor.", "A learned potential (PET-OMat) gave DFT its first guess. It also pushed the atoms around this vacancy to look for other minima, and the lowest that it reached in that way led DFT to the same energy as another starting structure. From the undistorted crystal, DFT reached the same energy."]}, "run_times": {"this_property": ["The learned potential PET-OMat, relaxations of a supercell with a vacancy (63 atoms, 1 defect position): 51 s on 16 vCPUs (AMD EPYC).", "r²SCAN+rVV10 relaxation in a fixed cell, 4 runs (9 k-points): from 39 s (64 atoms, 5 steps) to 90 s (63 atoms, 7 steps) on 16 vCPUs (AMD EPYC), summing to 4.0 min.", "r²SCAN+rVV10 single point, 8 runs (63 atoms): from 27 s (9 k-points) to 77 s (9 k-points, spin-polarised) on 16 vCPUs (AMD EPYC), summing to 7.5 min.", "r²SCAN+rVV10 single point, 2 runs (8 atoms): 7 s (72 k-points) and 9 s (128 k-points) on 4 vCPUs.", "Together these used 3.3 vCPU-hours.", "Its runs, timed or not, include those on the perfect crystal, but not any shared ones behind its element's energy."]}}